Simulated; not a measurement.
{"material": "Hf0.5Zr0.5O2 with Yb on 12.5% of the cation sites and compensating vacancies on 3.12% of the O sites, stress-free", "series": ["Hf0.5Zr0.5O2 with 4 X on cation sites and 2 anion vacancies, in a cell of 32 formula units, stress-free: the element X changes", "Hf0.5Zr0.5O2 with 2n Yb on cation sites and n anion vacancies, in a cell of 32 formula units, stress-free: the number n changes", "Fluorite oxides with 4 Yb on cation sites and 2 anion vacancies, in a cell of 32 formula units, stress-free: the host changes"], "method": "Plane-wave PAW DFT in our DFT code, with static nuclei, in a neutral periodic cell of 32 formula units, Hf14Zr14Yb4O62. Structures were searched with the learned potential PET-MAD, which also proposed the steps, and relaxed on r²SCAN+rVV10's forces at the k-point (¼, ¼, ¼). Values in r²SCAN, PBEsol and LDA are each relaxed again in that functional, on its own lattice, and HSE06's are single points on the r²SCAN+rVV10 structures. Energies, gaps and charges are taken on four k-points that include Γ, after a search for lower electronic states, which also tries spin in the main method, and in the others if the gap is narrow. A gap is between the last filled and the first empty level there, a defect's included. The smooth cutoff is centred at 570 eV, or 510 eV in HSE06. The cell's edges are free and its angles held, but for the monoclinic phase's own. The polar phase's long axis is a, its polar and spacer layers alternate along b, and its polar axis is c. Space groups are those of the pure oxides. Each phase was tested for a plateau by relaxing its atoms further, towards 0.001 eV/Å, and then its cell if they moved, and any fall of over 0.5 meV per formula unit was kept. The cations are in one fixed quasi-random arrangement. The 4f shell of Yb is held in the core. Coordinations are Hoppe's effective ones, with their weighted bond lengths. PET-MAD tried each compensating vacancy or guest anion on each site in turn, separately in each stress-free phase. With several such vacancies that reaches only a few of their arrangements, so a phase's lowest one may lie several to tens of meV per formula unit under the one that is given. The search for the tetragonal phase leans against forms in which Hf and Zr lose their eighth bond, and of two searches for a sevenfold phase, one that keeps it whole is preferred to one that half collapses. Two cells' levels are lined up by the mean electrostatic potential at their O atoms. There is no vibrational, surface or interface energy.", "known_errors": ["The checks against measurements give mean differences, for r²SCAN+rVV10 unless another method is named. Our marks were set beforehand. A value's is in brackets, and changes between compositions or stresses have to be within 50% of their size, with 80% going the right way.", "The polar phase's lattice constants, against measured ones of HfO2 with Ce, Y or Zr and of ZrO2: 0.6% off on 16 values (mark 1%). This met our marks.", "The HSE06 gap, against a film of Hf0.5Zr0.5O2: 6% too high on 1 value (mark 10%). This met our marks.", "The tetragonal phase's energy over the monoclinic's at 0 K, against the heats of that change in hot HfO2 and ZrO2: 28% too high on 2 values (mark 30%); the change is 98% off. This missed our marks.", "Whether the dopants with which one lab found a high remanent polarisation (Y, La, Sr, Ba, Nd, Sm and Er) favour polar over monoclinic HfO2, at 6.25%, more than those with a low one (Al, Ga, In, Mg, Co and Ni): 42 of 42 pairs go the right way. This met our marks. The order within either group wasn't tested.", "Which way HfO2's phases move with more Y, Sr, Ba, Mg or Ce, against experiment: 5 of 6 go the right way. This met our marks. The wrong one is Mg's.", "Other dopants weren't checked, nor the effects of vacancies or strain.", "VASP's r²SCAN+rVV10 differs by 6% on 23 energies (of 36 meV per formula unit on average).", "In undoped crystals, on 33 energies (of 47 meV per formula unit on average), the differences from the RPA are 6% for r²SCAN+rVV10, 33% for r²SCAN, 13% for PBEsol, 35% for LDA and 50% for HSE06.", "A doped cell's stress-free phases are searched twice, the second time harder. So a lower form may remain.", "Another quasi-random arrangement of the dopants changed 84 energies between phases by 24% on average, and 28 meV per formula unit at most."], "energy_over_the_polar_phase_meV_per_formula_unit": {"monoclinic (P2₁/c)": {"r²SCAN+rVV10": -16.8, "r²SCAN": -34.3, "PBEsol": -34.6, "LDA": -19.9, "HSE06": -45.4, "methods_agree_on_the_sign": "yes"}, "antipolar orthorhombic (Pbca)": {"r²SCAN+rVV10": -2.7, "r²SCAN": -1.1, "PBEsol": -1.0, "LDA": -0.3, "HSE06": 0.4, "methods_agree_on_the_sign": "too close to tell"}, "tetragonal (P4₂/nmc)": {"r²SCAN+rVV10": -14.0, "r²SCAN": -6.1, "PBEsol": -13.3, "LDA": -29.7, "HSE06": -10.2, "methods_agree_on_the_sign": "yes"}}, "lowest_of_these": {"r²SCAN+rVV10": "monoclinic", "r²SCAN": "monoclinic", "PBEsol": "monoclinic", "LDA": "tetragonal", "HSE06": "monoclinic"}, "r²SCAN+rVV10_over_the_polar_phase_in_two_other_quasi_random_arrangements_searched_once_meV_per_formula_unit": [{"monoclinic": -18.4, "antipolar": -8.7, "tetragonal": -18.4}, {"monoclinic": -26.6, "antipolar": -5.3, "tetragonal": -24.9}], "changes": {"from": "Hf0.5Zr0.5O2, stress-free", "the monoclinic (P2₁/c) phase's energy over the polar phase's, in meV per formula unit": {"r²SCAN+rVV10": 22.1, "r²SCAN": 21.4, "PBEsol": 21.8, "LDA": 24.3, "HSE06": 20.2, "methods_agree_on_the_sign": "yes"}, "the antipolar orthorhombic (Pbca) phase's energy over the polar phase's, in meV per formula unit": {"r²SCAN+rVV10": 14.1, "r²SCAN": 11.9, "PBEsol": 13.0, "LDA": 15.6, "HSE06": 10.9, "methods_agree_on_the_sign": "yes"}, "the tetragonal (P4₂/nmc) phase's energy over the polar phase's, in meV per formula unit": {"r²SCAN+rVV10": -67.9, "r²SCAN": -62.5, "PBEsol": -63.8, "LDA": -68.9, "HSE06": -64.4, "methods_agree_on_the_sign": "yes"}, "the polar phase's gap, in eV": {"r²SCAN+rVV10": -0.38, "r²SCAN": -0.34, "PBEsol": -0.28, "LDA": -0.3, "HSE06": -0.39, "methods_agree_on_the_sign": "yes"}, "the polar phase's last filled and first empty levels, in eV": {"HSE06": [0.02, -0.37]}}, "phases": {"polar orthorhombic (Pca2₁)": {"search": "PET-MAD relaxed 171 starts, of which 170 kept this phase, and r²SCAN+rVV10 refined 18.", "r²SCAN+rVV10": {"a_b_c_A": [5.246, 5.07, 5.116], "volume_per_cation_site_A3": 34.01, "by_element": {"Yb": {"coordination": 6.7, "bond_A": 2.261, "bader_charge_e": 2.22}, "Hf": {"coordination": 6.5, "bond_A": 2.121, "bader_charge_e": 2.72}, "Zr": {"coordination": 6.6, "bond_A": 2.142, "bader_charge_e": 2.68}, "O": {"coordination": 3.4, "bond_A": 2.142, "bader_charge_e": -1.36}}, "mean_anion_shifts_from_fluorite_A": {"tetragonal_along_a": 0.306, "polar_along_c": 0.234, "antipolar_along_c": 0.227}, "rms_shift_from_the_pure_phase_A": 0.19}, "r²SCAN": {"a_b_c_A": [5.263, 5.081, 5.129]}, "PBEsol": {"a_b_c_A": [5.238, 5.065, 5.108]}, "LDA": {"a_b_c_A": [5.187, 5.028, 5.067]}, "gap_eV": {"r²SCAN+rVV10": 4.2, "r²SCAN": 4.24, "PBEsol": 3.75, "LDA": 3.75, "HSE06": 5.33}, "lowest_sites_found": [{"what": "anion vacancy", "bonded_sites": ["Hf", "Yb", "Zr"], "nearest_dopant_A": 2.0, "nearest_vacancy_A": 5.8}, {"what": "anion vacancy", "bonded_sites": ["Hf", "Hf", "Zr"], "nearest_dopant_A": 3.5, "nearest_vacancy_A": 5.8}]}, "monoclinic (P2₁/c)": {"search": "PET-MAD relaxed 171 starts, of which 171 kept this phase, and r²SCAN+rVV10 refined 18.", "r²SCAN+rVV10": {"a_b_c_A": [5.321, 5.166, 5.203], "angles_deg": [90.0, 90.0, 99.3], "volume_per_cation_site_A3": 35.29, "by_element": {"Yb": {"coordination": 6.5, "bond_A": 2.231, "bader_charge_e": 2.21}, "Hf": {"coordination": 6.5, "bond_A": 2.118, "bader_charge_e": 2.71}, "Zr": {"coordination": 6.6, "bond_A": 2.137, "bader_charge_e": 2.67}, "O": {"coordination": 3.4, "bond_A": 2.138, "bader_charge_e": -1.36}}}, "r²SCAN": {"a_b_c_A": [5.344, 5.185, 5.208], "angles_deg": [90.0, 90.0, 99.4]}, "PBEsol": {"a_b_c_A": [5.318, 5.165, 5.196], "angles_deg": [90.0, 90.0, 99.6]}, "LDA": {"a_b_c_A": [5.267, 5.12, 5.16], "angles_deg": [90.0, 90.0, 99.6]}, "gap_eV": {"r²SCAN+rVV10": 3.95, "r²SCAN": 4.04, "PBEsol": 3.58, "LDA": 3.51, "HSE06": 5.09}, "last_filled_and_first_empty_levels'_shifts_from_the_polar_phase_eV": {"HSE06": [-0.02, -0.26]}, "lowest_sites_found": [{"what": "anion vacancy", "bonded_sites": ["Hf", "Yb", "Zr"], "nearest_dopant_A": 2.0, "nearest_vacancy_A": 5.6}, {"what": "anion vacancy", "bonded_sites": ["Hf", "Hf", "Zr"], "nearest_dopant_A": 3.6, "nearest_vacancy_A": 5.6}]}, "antipolar orthorhombic (Pbca)": {"search": "PET-MAD relaxed 171 starts, of which 171 kept this phase, and r²SCAN+rVV10 refined 18.", "r²SCAN+rVV10": {"a_b_c_A": [5.249, 5.052, 5.116], "volume_per_cation_site_A3": 33.92, "by_element": {"Yb": {"coordination": 6.7, "bond_A": 2.256, "bader_charge_e": 2.22}, "Hf": {"coordination": 6.6, "bond_A": 2.124, "bader_charge_e": 2.72}, "Zr": {"coordination": 6.6, "bond_A": 2.142, "bader_charge_e": 2.68}, "O": {"coordination": 3.4, "bond_A": 2.142, "bader_charge_e": -1.36}}}, "r²SCAN": {"a_b_c_A": [5.261, 5.066, 5.13]}, "PBEsol": {"a_b_c_A": [5.242, 5.047, 5.109]}, "LDA": {"a_b_c_A": [5.196, 5.008, 5.066]}, "gap_eV": {"r²SCAN+rVV10": 4.21, "r²SCAN": 4.26, "PBEsol": 3.76, "LDA": 3.73, "HSE06": 5.33}, "last_filled_and_first_empty_levels'_shifts_from_the_polar_phase_eV": {"HSE06": [-0.09, -0.09]}, "lowest_sites_found": [{"what": "anion vacancy", "bonded_sites": ["Hf", "Yb", "Zr"], "nearest_dopant_A": 2.0, "nearest_vacancy_A": 5.2}, {"what": "anion vacancy", "bonded_sites": ["Hf", "Hf", "Zr"], "nearest_dopant_A": 3.5, "nearest_vacancy_A": 5.2}]}, "tetragonal (P4₂/nmc)": {"search": "PET-MAD relaxed 171 starts, of which 171 kept this phase, and r²SCAN+rVV10 refined 18.", "r²SCAN+rVV10": {"a_b_c_A": [5.099, 5.134, 5.101], "volume_per_cation_site_A3": 33.39, "by_element": {"Yb": {"coordination": 7.7, "bond_A": 2.297, "bader_charge_e": 2.23}, "Hf": {"coordination": 6.9, "bond_A": 2.145, "bader_charge_e": 2.74}, "Zr": {"coordination": 6.8, "bond_A": 2.155, "bader_charge_e": 2.69}, "O": {"coordination": 3.5, "bond_A": 2.165, "bader_charge_e": -1.37}}, "rms_shift_from_the_pure_phase_A": 0.24, "share_of_Hf_and_Zr_with_eight_bonds_of_those_that_vacancies_allow": 0.76}, "r²SCAN": {"a_b_c_A": [5.111, 5.155, 5.115]}, "PBEsol": {"a_b_c_A": [5.093, 5.121, 5.095]}, "LDA": {"a_b_c_A": [5.05, 5.069, 5.051]}, "gap_eV": {"r²SCAN+rVV10": 4.44, "r²SCAN": 4.47, "PBEsol": 3.9, "LDA": 3.85, "HSE06": 5.58}, "last_filled_and_first_empty_levels'_shifts_from_the_polar_phase_eV": {"HSE06": [0.02, 0.27]}, "lowest_sites_found": [{"what": "anion vacancy", "bonded_sites": ["Hf", "Zr", "Zr", "Zr"], "nearest_dopant_A": 4.0, "nearest_vacancy_A": 5.7}, {"what": "anion vacancy", "bonded_sites": ["Hf", "Hf", "Zr", "Zr"], "nearest_dopant_A": 4.0, "nearest_vacancy_A": 5.7}]}, "non-polar orthorhombic (Pbcn)": {"search": "PET-MAD relaxed 395 starts, of which 113 kept this phase, and r²SCAN+rVV10 refined 18.", "not_found": "In r²SCAN+rVV10 it relaxed to a structure nearer to the tetragonal phase. It ended 0.18 Å rms from the pure tetragonal phase, with 0 atoms over 0.7 Å from its sites, and 13% of the way to the polar phase. That end lies at +9.4 meV per formula unit from the polar phase."}}, "r²SCAN+rVV10_structure_of_the_polar_phase": {"cell_A": [[10.491, 0.0, 0.0], [0.0, 10.14, 0.0], [0.0, 0.0, 10.231]], "fractional_positions": {"Yb": "0.0150 0.0051 0.9984; 0.2371 0.5202 0.2718; 0.5024 0.5128 0.4997; 0.4857 0.7427 0.7501", "Hf": "0.0171 0.0103 0.4931; 0.9818 0.2414 0.7501; 0.0078 0.5051 0.5053; 0.9837 0.7420 0.2481; 0.2654 0.2447 0.4979; 0.2404 0.7468 0.5156; 0.5045 0.2368 0.2586; 0.4891 0.2484 0.7572; 0.5172 0.5073 0.9928; 0.4911 0.7356 0.2328; 0.7393 0.0081 0.7536; 0.7672 0.2415 0.0005; 0.7693 0.2433 0.4976; 0.7685 0.7364 0.9943", "Zr": "0.9857 0.2432 0.2447; 0.0194 0.5063 0.0032; 0.9806 0.7401 0.7510; 0.2359 0.0105 0.2477; 0.2374 0.0085 0.7391; 0.2589 0.2317 0.9829; 0.2332 0.5077 0.7495; 0.2638 0.7402 0.9999; 0.5176 0.0067 0.0013; 0.5204 0.0179 0.5208; 0.7395 0.0032 0.2502; 0.7309 0.5068 0.2491; 0.7328 0.5091 0.7465; 0.7612 0.7397 0.4968", "O": "0.1406 0.1457 0.1214; 0.1194 0.1501 0.3722; 0.1352 0.1419 0.6177; 0.1223 0.1446 0.8621; 0.0861 0.4006 0.1766; 0.1744 0.4138 0.4517; 0.0625 0.4082 0.6856; 0.1855 0.4059 0.9306; 0.1311 0.6514 0.1288; 0.1036 0.6461 0.3845; 0.1227 0.6398 0.6315; 0.1151 0.6388 0.8781; 0.0720 0.9072 0.1838; 0.1837 0.9122 0.4186; 0.0820 0.8947 0.6561; 0.1862 0.8966 0.9029; 0.3863 0.1419 0.1287; 0.3757 0.0985 0.3811; 0.3885 0.1275 0.6277; 0.3681 0.0992 0.8733; 0.3942 0.3610 0.3717; 0.3220 0.3483 0.6687; 0.4267 0.3410 0.9277; 0.3880 0.5995 0.1275; 0.3656 0.6725 0.3805; 0.3615 0.6145 0.6264; 0.3648 0.6030 0.8801; 0.3267 0.8516 0.1734; 0.3450 0.8751 0.6272; 0.4330 0.8413 0.9379; 0.6417 0.1402 0.1296; 0.6220 0.1399 0.3826; 0.6383 0.1489 0.6276; 0.6162 0.1441 0.8786; 0.5623 0.4013 0.1652; 0.6686 0.3929 0.4131; 0.5671 0.4094 0.6818; 0.6805 0.4032 0.9239; 0.6335 0.6401 0.1191; 0.6131 0.6440 0.3643; 0.6341 0.6434 0.6196; 0.6233 0.6400 0.8756; 0.5674 0.9113 0.1798; 0.6553 0.8965 0.4257; 0.5762 0.9215 0.6846; 0.6836 0.9087 0.9303; 0.8828 0.1094 0.1290; 0.8671 0.1056 0.3772; 0.8887 0.1035 0.6247; 0.8631 0.1130 0.8730; 0.8218 0.3465 0.1727; 0.9281 0.3431 0.4227; 0.8188 0.3419 0.6708; 0.9354 0.3379 0.9296; 0.8844 0.6062 0.1248; 0.8604 0.6039 0.3756; 0.8792 0.6075 0.6252; 0.8678 0.5989 0.8743; 0.8175 0.8391 0.1725; 0.9229 0.8484 0.4203; 0.8203 0.8446 0.6736; 0.9262 0.8340 0.9195"}}, "run_times": ["one phase's search with PET-MAD, and its r²SCAN+rVV10 relaxations in our DFT code, 20 runs (94 atoms): 850 to 8,274 s each on 8 vCPUs (AMD EPYC, Intel Xeon).", "tighter r²SCAN+rVV10 relaxations of the phases in our DFT code, 12 runs (94 atoms): 62 to 263 s each on 8 vCPUs (AMD EPYC, Intel Xeon).", "r²SCAN+rVV10 single points in our DFT code, with a search for lower electronic states and Bader charges (94 atoms): 703 s on 16 vCPUs (AMD EPYC).", "the phases, bands and saddle relaxed again in r²SCAN, in our DFT code, with steps from PET-MAD (94 atoms): 804 s on 8 vCPUs (AMD EPYC).", "tighter r²SCAN relaxations of the phases in our DFT code (94 atoms): 815 s on 8 vCPUs (AMD EPYC).", "r²SCAN single points in our DFT code, with a search for lower electronic states (94 atoms): 414 s on 16 vCPUs (AMD EPYC).", "the phases, bands and saddle relaxed again in PBEsol, in our DFT code, with steps from PET-MAD (94 atoms): 648 s on 8 vCPUs (AMD EPYC).", "tighter PBEsol relaxations of the phases in our DFT code (94 atoms): 267 s on 8 vCPUs (AMD EPYC).", "PBEsol single points in our DFT code, with a search for lower electronic states (94 atoms): 160 s on 16 vCPUs (AMD EPYC).", "the phases, bands and saddle relaxed again in LDA, in our DFT code, with steps from PET-MAD (94 atoms): 724 s on 8 vCPUs (AMD EPYC).", "tighter LDA relaxations of the phases in our DFT code (94 atoms): 158 s on 8 vCPUs (AMD EPYC).", "LDA single points in our DFT code, with a search for lower electronic states (94 atoms): 106 s on 16 vCPUs (AMD EPYC).", "HSE06 single points in our DFT code, with a search for lower electronic states (94 atoms): 64 s on one H200.", "r²SCAN+rVV10 single points in our DFT code, with a search for lower electronic states, 2 runs (94 atoms): 106 s each on 16 vCPUs (AMD EPYC).", "HSE06 single points in our DFT code, with a search for lower electronic states (94 atoms): 14 s on one H100."]}